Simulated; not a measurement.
{"formula": "NiTe2Se2", "space_group": "C2/m", "property": "relaxed structure and formation energy", "method": {"name": "r²SCAN+rVV10", "program": "dft", "known_error": "On layered crystals in our tests, it missed measured formation enthalpies by 0.08 eV per atom and volumes by 1.9% on average. Its competing phases and elements may have used any of our builds. Put on one zero, their energies agreed within 0.13 meV per atom in nine of ten, but about one magnetic run in fifty ended in another state."}, "notes": ["A learned potential took the relaxation's first steps, and DFT finished it. No distortion of lower symmetry was looked for, except any that an order of spins or orbitals brings, so the crystal may be unstable against one.", "The values with spin–orbit coupling rest on a further run, with no atom moved and the spins started along c. All the others leave it out.", "The hull is built from a list of measured and predicted phases of these elements, in the same method. Most of those were relaxed by a learned potential and then loosely by DFT, which in a few left the potential's cell as it was.", "In our tests the cohesive energies of 22 transition metals missed by 0.4 eV per atom on average, and a compound carries its elements' errors in proportion.", "The states at the Fermi level are averaged over about 0.1 eV.", "The formation energy is relative to ferromagnetic fcc Ni, trigonal Te and trigonal Se.", "Our list of phases has no other structure of this formula, so none was compared."], "caution": "Some of these results are doubtful; see the notes after them.", "values": {"formation_energy_eV_per_atom": -0.101, "energy_above_hull_meV_per_atom": 107, "cohesive_energy_eV_per_atom": 3.17, "band_gap_eV": 0.0, "states_at_fermi_level_per_eV_per_atom": 0.42, "unenhanced_sommerfeld_coefficient_mJ_per_K2_per_mol_of_atoms": 1.0, "density_g_per_cm3": 6.19, "volume_Å3_per_atom": 25.33, "magnetic_order": "ferromagnetic", "kind_of_order_is_decided_in_this_method": false, "net_moment_μB_per_formula_unit": 0.25, "formation_energy_with_spin_orbit_eV_per_atom": -0.099, "band_gap_with_spin_orbit_eV": 0.0, "states_at_fermi_level_with_spin_orbit_per_eV_per_atom": 0.43, "dimensions_of_bonding": 2, "is_polar": false, "nearest_neighbours_Å": {"Ni–Se": 2.39, "Te–Se": 2.49}, "neighbours": {"Ni": "2 Se at 2.39 Å and 4 Te at 2.59 Å [NiSe₂Te₄ octahedron, angles 82 to 98°]", "Te": "1 Se at 2.49 Å and 2 Ni at 2.59 Å", "Se": "1 Ni at 2.39 Å and 1 Te at 2.49 Å (Ni–Se–Te 125°)"}, "shortest_distances_of_other_pairs_Å": {"Ni–Ni": 3.88}, "lowest_mixture_of_other_formulas": [{"formula": "NiSe2", "space_group": "Pa-3", "share_of_atoms": 0.6, "formation_energy_eV_per_atom": -0.346, "structure_is_from": "the Materials Project"}, {"formula": "Te", "share_of_atoms": 0.4}], "energy_above_that_mixture_meV_per_atom": 107}, "structure": {"cell": {"a": 10.158, "b": 3.88, "c": 6.453, "beta": 95.17}, "sites": [["Ni", "2a", 0, 0, 0], ["Te", "4i", 0.3912, 0, 0.7805], ["Se", "4i", 0.1449, 0, 0.7282]], "relaxed_in": "r²SCAN+rVV10", "before_relaxation": {"source": "a calculated one from the Alexandria database", "space_group": "C2/m", "cell": {"a": 10.191, "b": 3.941, "c": 6.7, "beta": 95.48}, "sites": [["Ni", "2a", 0, 0, 0], ["Te", "4i", 0.3924, 0, 0.7869], ["Se", "4i", 0.1425, 0, 0.7336]]}}, "notes_on_the_results": {"notes": ["The strongest bonds, judged by their lengths, form layers, and the shortest contact between those is Te–Se at 3.80 Å.", "The magnetic order is undecided, since the lowest states are too close to rank with confidence. DFT often gives a metal weak moments that the real one lacks, so this one's may not be real."]}, "run_times": {"relaxation_and_ground_state": ["The learned potential PET-OMat, first guess at the structure, which DFT may not use (5 atoms): 9 s on 4 vCPUs (AMD EPYC).", "r²SCAN+rVV10 single point, 7 runs (5 atoms): from 9 s (72 k-points, spin-polarised) to 18 s (288 k-points, spin-polarised, light settings) on 4 vCPUs, summing to 97 s.", "r²SCAN+rVV10 single point, 6 runs (10 atoms, 144 k-points, spin-polarised, light settings): 8 to 14 s each on 16 vCPUs (AMD EPYC), summing to 62 s.", "r²SCAN+rVV10 relaxation, 6 runs (5 atoms): from 16 s (750 k-points, spin-polarised, 2 steps) to 40 s (750 k-points, spin-polarised, 9 steps) on 16 vCPUs, summing to 3.0 min.", "r²SCAN+rVV10 single point with band energies (5 atoms, 750 k-points, bands at 465 k-points, spin-polarised): 21 s on 16 vCPUs (AMD EPYC).", "r²SCAN+rVV10 single point with density of states (5 atoms, 162 k-points, 1,296-point k-mesh for the density of states, spin-polarised): 14 s on 16 vCPUs (AMD EPYC).", "r²SCAN+rVV10+SOC single point with density of states (5 atoms, 162 k-points, 1,296-point k-mesh for the density of states): 27 s on 16 vCPUs (AMD EPYC).", "Together these used 88 vCPU-minutes."]}}